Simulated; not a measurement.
{"formula": "BaAg2SiTe2S2", "space_group": "C2", "property": "spin–orbit splittings at the band edges", "method": {"name": "r²SCAN with spin–orbit coupling", "program": "dft", "known_error": "In our tests on 11 semiconductors with no atom heavier than tellurium, r²SCAN's split-off energies were typically 5% under the measured ones (in Carrier and Wei, arXiv:cond-mat/0403409), while its gaps are usually too narrow, and its spin splittings have had only one test against measurement (Sakano et al., arXiv:1205.3005)."}, "notes": ["The bands, and so the gap, were made self-consistent with spin–orbit coupling, with no atom moved.", "Coordinates of k are in the reciprocal axes of the conventional cell.", "The remaining notes are on the crystal's structure and ground state.", "r²SCAN+rVV10 puts Cu's and Ag's filled d levels too high, so such a compound's gap is typically 0.6 to 1.1 eV too narrow, and can close."], "values": {"r²SCAN_gap_without_the_coupling_eV": 0.88, "r²SCAN_gap_with_the_coupling_eV": 0.89, "valence_top_at": "zone-boundary point k = (1, 0, 0)", "conduction_bottom_at": "zone-boundary point k = (1, 0, 0)", "valence_spin_splitting_meV": 0, "valence_spin_splitting_coefficient_α_eV_Å": 0.18, "conduction_spin_splitting_meV": 0, "conduction_spin_splitting_coefficient_α_eV_Å": 0.13}, "structure": {"cell": {"a": 10.707, "b": 7.054, "c": 7.088, "beta": 126.57}, "sites": [["Ag", "4c", 0.1909, 0, 0.6704], ["Ba", "2a", 0, 0.0777, 0], ["Si", "2b", 0, 0.4816, 0.5], ["Te", "4c", 0.1336, 0.6969, 0.8514], ["S", "4c", 0.1617, 0.318, 0.4877]], "relaxed_in": "r²SCAN+rVV10", "starting_structure": "a calculated one from the Open Quantum Materials Database"}, "ground_state": {"method": "r²SCAN+rVV10", "program": "dft", "energy_above_hull_meV_per_atom": 85, "magnetic_order": "none"}, "notes_on_the_results": {"notes": ["Without the coupling, neither edge is a threefold level that lies clear of the other bands, so no split-off energy is given.", "Spins at the valence edge: the band's two branches lie within 1 meV of each other. Near the zone-boundary point k = (1, 0, 0) they part by 2αk, with a linear coefficient α of 0.18 eV Å along [0 1 0], 0.08 roughly along [1 0 1], and next to nothing at right angles to both. The spins turn the opposite way to k as k goes round the point, in Dresselhaus's pattern. Their component along any one axis makes up at most 80% of their squared length, with each direction of k weighted by its splitting squared. Rashba's pattern makes up 15% of the spins' squared length, with the same weights.", "Spins at the conduction edge: the band's two branches lie within 1 meV of each other. Near the zone-boundary point k = (1, 0, 0) they part by 2αk, with a linear coefficient α of 0.13 eV Å roughly along [0 0 1] and 0.06 across it. The spins mix Rashba's pattern with a radial one. Their component along any one axis makes up at most 73% of their squared length, with each direction of k weighted by its splitting squared. Rashba's pattern makes up 81% of the spins' squared length, with the same weights."]}, "run_times": {"this_property": ["r²SCAN single point, 2 runs (8 atoms): 8 s (48 k-points) and 19 s (192 k-points) on 4 vCPUs (AMD EPYC).", "r²SCAN single point with band energies (8 atoms, 5×5×5 k-mesh, bands at 185 k-points): 12 s on 16 vCPUs (AMD EPYC).", "r²SCAN single point with band energies (8 atoms, 5×5×5 k-mesh, bands at 5 k-points): 14 s on 4 vCPUs (AMD EPYC).", "r²SCAN+SOC single point with band energies (8 atoms, 72 k-points, with a search for the band edges over many further k-points): 27 s on 16 vCPUs (AMD EPYC).", "Together these used 13 vCPU-minutes."]}}